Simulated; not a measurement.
{"formula": "InAlIrO6", "space_group": "P-31c", "property": "magnetocrystalline anisotropy and orbital moments", "method": {"name": "r²SCAN with spin–orbit coupling, in the projected form, by second variation", "program": "dft", "known_error": "Our tests hardly cover such a crystal, and so don't give its error. r²SCAN has no unique form for spins that can tilt. On 60 random magnets with small cells, in the DFT code but with older PAW data and coarser k-meshes, the spin–orbit part in its multicollinear form, which we trust less, differed from the projected form's by a median of 21%, and had the other sign for 6. In the projected form, second variation came within 10% of self-consistent runs for 56 of the 58 of those that had both."}, "notes": ["These values belong to the calculated collinear order, which may well not be the real one, and another order would have others.", "With so heavy an element, second variation can be a third off a self-consistent result.", "With 4d and 5d ions we have set three insulators against measurements, whose sizes are uncertain by a factor of two or three. For SrRu₂O₆ and NaOsO₃ r²SCAN gave the measured easy axis, but a smaller size, by up to about five times, or fifteen with canting left out. For (NH₄)₂ReF₆, with rubidium standing in for its ammonium, it gave about twice the size that a powder's susceptibility suggests, and the other sign.", "The anisotropy is for 0 K, and includes the dipolar energy. We haven't tested the orbital moments against measurements.", "The remaining notes are on the crystal's structure and ground state.", "The magnetic orders were compared without spin–orbit coupling, which is strong on Ir, and can change which is lowest.", "r²SCAN can choose the wrong magnetic order, or give one to a crystal that really has none."], "caution": "The crystal's structure or ground state is in some doubt; see the notes after the results.", "structure": {"cell": {"a": 4.991, "c": 9.112}, "sites": [["In", "2b", 0, 0, 0], ["Al", "2c", "1/3", "2/3", 0.25], ["Ir", "2d", "2/3", "1/3", 0.25], ["O", "12i", 0.0054, 0.3606, 0.1373]], "relaxed_in": "r²SCAN", "starting_structure": "a calculated one from the Alexandria database"}, "values": {"anisotropy_constant_MJ_per_m3": 16.7, "anisotropy_energy_meV_per_magnetic_atom": 10, "easy_axis": "[0.19 0 1]", "hard_axis": "[1 0 −0.06]", "direction_is_clear_of_the_known_error": null, "orbital_moments_μB": {"spins along [0.19 0 1]": {"Ir": -0.02, "O": 0.011}, "spins along [120]": {"Ir": 0.001, "O": 0.01}}}, "ground_state": {"method": "r²SCAN", "program": "dft", "energy_above_hull_meV_per_atom": 42, "magnetic_order": "antiferromagnetic", "kind_of_order_is_decided_in_this_method": null}, "notes_on_the_results": {"notes": ["In the calculated order, spins are opposed in 2/3 of the Ir–Ir pairs at 4.99 Å and in 2/3 at 5.39 Å. The real crystal's pattern can be another.", "These values may be far off, even in sign, since it is an insulator whose Ir has a d orbital of the minority spin that is 53% full.", "Spin–orbit coupling is added to the collinear state by second variation. In r²SCAN the spin moments within atomic spheres are Ir ±1.05, O ±0.16 μB. Without spin–orbit coupling, and on a rough k-mesh, the gap is about 0.6 eV.", "The easiest direction comes out as [0.19 0 1]. Spins along [120] cost 10.23 meV per magnetic atom more, and along [1 0 −0.06], the hardest, 10.91. The barrier between the first two is K = 16.67 MJ/m³, to within about 0.03 from the k-points and their smearing. The order has less symmetry than the crystal, and this is for the domain whose spins are reversed by the shortest step along [110] and kept by that along a.", "In meV per magnetic atom, the energy along [120] less that along [0.19 0 1] is made of +10.22 from spin–orbit coupling in second variation and +0.01 from the dipolar fields between the atoms (without a sample's shape). Half the change in each element's spin–orbit energy is In −0.11, Al +0.01, Ir +8.80, O +0.06. That splits what two elements cause together equally between them, and would add up to the first part if second order were exact.", "Orbital moments are means over a site's atoms, projected on orthogonalised (Löwdin) atomic orbitals, in second variation, and positive where parallel to the atom's spin.", "The dipolar part is summed over the spin density of the run without spin–orbit coupling. It leaves out each atom's field on itself, taking an atom to be all the points that lie nearest to it.", "In its projected form, r²SCAN sees the spin density only along the direction that is being tested, so a tilt of the spins away from that direction has no exchange field.", "The finest k-mesh has 432 points, with a smearing of 0.05 eV. The directions are compared by their free energies at that smearing. The PAW data and the cutoff, of 627 eV, are the defaults of the DFT code.", "The remaining notes are on the crystal's structure and ground state.", "The magnetic order is undecided, since the states that were compared may fill their orbitals differently.", "Without a U, the gap in r²SCAN of a compound with moments on an open d shell can be several times too narrow.", "Whether the kind of magnetic order is decided isn't given."]}, "run_times": {"this_property": ["r²SCAN single point (36 atoms, 54 k-points, spin-polarised): 20 s on 8 vCPUs (Intel Xeon).", "NumPy and SciPy, dipolar sum over the spin density: 15 s on 8 vCPUs (Intel Xeon).", "r²SCAN single point with force-theorem magnetic anisotropy, continued from the converged state (36 atoms, 54 k-points, 432-point k-mesh for the non-self-consistent bands, spin-polarised): 4.6 min on 8 vCPUs (Intel Xeon).", "Together these used 41 vCPU-minutes."]}}